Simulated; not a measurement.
{"step": "Ti(NH3)F2* → Ti(NH3)F* + F*", "face": "TiN(100)", "about": "Part of a network of reactions for the thermal atomic layer deposition of TiN on itself. The slab was cut from the crystal at rev-vdW-DF2's lattice (a = 4.230 Å), and is 6.4 Å thick, with its lowest 50% of atoms held and N and Ti outermost. In rev-vdW-DF2 it had the lowest surface energy of 6 endings with the film's own formula, of 6 low-index faces that aren't polar, each in its smallest cell. In rev-vdW-DF2's tests of this slab with Cl, CO and an adatom, a finer k-mesh than the energies' moved an energy of adsorption by up to 0.03 eV (1.4%), a wider cell (where the site was the same) by 0.010 eV (0.5%), and more held layers by 0.12 eV (6.2%), where the percentages are of those energies' mean size. Its low work function can bring the program's warning of density in the vacuum, but 7.5 Å more vacuum moved the energies of NH₃, NH₂ and Br by under 0.001 eV (0.1% of their binding). Vibrations are taken on a rigid slab, so by the reduced mass the stretch of a bond to one of its N, other than H's, can be a quarter or more too low.", "method": "Plane-wave PAW DFT in our DFT code. rev-vdW-DF2 made the structures and vibrations, from starts that learned potentials proposed, and r²SCAN+rVV10, optB88-vdW and RPBE are single points on those structures. optB88-vdW is close kin to rev-vdW-DF2, so their agreement shows little, and RPBE has no dispersion, so it binds large fragments too weakly. A star marks what is adsorbed. Each fragment is alone in its cell on a clean face, where a film that grows is crowded and rough. Energies are electronic, with no zero-point energy unless they say so. The slab is Ti48N48, with its lowest 48 atoms held, in a cell of 1.07 nm² by 25 Å, with a dipole correction. Its k-mesh is 2×2 shifted for structures and 3×3 for energies, which are extrapolated from a Gaussian smearing of 0.2 eV. Each energy had a search for lower electronic states. rev-vdW-DF2's also tested for a magnet, and the other methods have spin only where it found one. Wavenumbers are with the slab held still, so by the reduced mass the stretch of a bond to one of its atoms is too low, by up to about half where that atom is much the lighter. Reactants and products are each at their lowest found, and apart, from runs that aren't among those timed here. Atoms count as bonded within 1.22 times the sum of their covalent radii plus 0.1 Å, and hollows of different stacking aren't told apart.", "search": "The learned potential PET-MAD began 18 scans and 40 guesses with the bonds half made, and refined the lowest, which it also tried at 24 other places. Another learned potential climbed from 32 copies of the lowest tops. DFT tried 1 of the lowest paths, and a lower one may exist. Moves between sites and conformers are taken to be faster than the step. One calculator jumped between all these structures, which is the likely cause of any warning on its trajectory's energy.", "known_errors": ["Against 15 barriers of small molecules on Ru, Rh, Ir and NiAl, derived from measurements (three are those of functionals that match molecular beams, one of them RPBE), the mean absolute error was 0.41 eV (46% of the mean size) in rev-vdW-DF2, 0.50 (55%) in r²SCAN+rVV10, 0.35 (39%) in optB88-vdW and 0.16 (18%) in RPBE. On average rev-vdW-DF2 put the 7 from the gas 0.56 eV (77%) too low, the 5 splittings on the surface 0.29 eV (31%) too low and the 3 recombinations 0.28 eV (22%) too high. In rev-vdW-DF2, 29 differences between them of over 0.2 eV (0.87 on average) were 58% off, and 86% had the right sign. So rev-vdW-DF2 missed our pass mark (0.2 eV and 25%, with differences under 50% off and 85% right in sign). RPBE met it. Trends between faces are barely tested. No measured case had a halogen, a precursor or a large ligand, or was on Mo or a silicide.", "In all 26 whole reactions that were checked against tabulated enthalpies (of metal halides, carbonyls and RuO₄), all four methods put the way from the gaseous precursor to the film too far uphill, by a mean 1.6 to 1.9 eV a molecule (47% to 57% of the mean size). Their spread doesn't show this error, and how it's shared among the steps is unknown.", "A random 162 steps were searched again on PET-MAD alone, about three times as hard and from another seed. In rev-vdW-DF2 its top was over 0.1 eV lower (about 14% of a typical barrier) in 24, and that much higher in 11. Only 10 of the lower ones were converged saddles that lead to the products, and those were at most 0.5 eV lower.", "As a test of the program alone, VASP made r²SCAN+rVV10 single points on the same structures for 1099 steps of smaller fragments without spin. Its barriers differed from our DFT code's by a mean 0.004 eV (0.6% of their mean size), and by at most 0.03."], "outcome": "The top is a saddle that was converged on DFT's forces, with a negative curvature along its mode. DFT relaxations from its two sides gave the structures before and after it. Those could stop at 0.05 eV/Å, so either may be a shelf and no true minimum.", "top_above_the_reactants_eV": {"rev-vdW-DF2": 1.38, "r²SCAN+rVV10": 1.45, "optB88-vdW": 1.37, "RPBE": 1.21, "range": "0.24 eV, 18% of their mean size (0.08 eV without RPBE)"}, "reaction_energy_eV": {"rev-vdW-DF2": 1.33, "r²SCAN+rVV10": 1.43, "optB88-vdW": 1.33, "RPBE": 1.31, "range": "0.12 eV, 9% of their mean size (0.10 eV without RPBE)", "signs": "agree"}, "rates": {"about": "By transition-state theory, at kT/h over the highest in free energy of the top and the two sides, with no tunnelling, diffusion or count of equivalent paths. Where two fragments meet, a constant is per site, and is to be multiplied by both coverages. The adsorbate's atoms vibrate harmonically on a rigid slab, with imaginary modes and those under 50 cm⁻¹ raised to that, which understates the entropy of what is loosely bound.", "°C": [200, 300, 400], "forward": {"rev-vdW-DF2_zero_point_change_to_the_top_eV": -0.01, "rev-vdW-DF2_prefactor_over_the_top_at_300_°C_per_s": "4.8e+12", "log10_rate_constant_per_s": {"rev-vdW-DF2": [-1.8, 0.7, 2.5], "r²SCAN+rVV10": [-2.6, 0.1, 2.0], "optB88-vdW": [-1.7, 0.8, 2.6], "RPBE": [-0.6, 1.9, 3.6], "range": [2.0, 1.8, 1.6], "range_without_RPBE": [0.9, 0.7, 0.6]}}, "backward": {"rev-vdW-DF2_zero_point_change_to_the_top_eV": 0.01, "rev-vdW-DF2_prefactor_over_the_top_at_300_°C_per_s": "4.0e+12", "log10_rate_constant_per_s": {"rev-vdW-DF2": [12.0, 12.1, 12.2], "r²SCAN+rVV10": [12.4, 12.4, 12.4], "optB88-vdW": [12.1, 12.2, 12.3], "RPBE": [13.0, 13.1, 13.1], "range": [1.0, 1.0, 0.9], "range_without_RPBE": [0.4, 0.3, 0.2]}}}, "in_rev-vdW-DF2": {"apart": {"Ti(NH3)F2*": "Ti to 1 N and 4 Ti; F to 1 Ti (×2)", "Ti(NH3)F*": "Ti to 1 N and 4 Ti; F to 1 Ti", "F*": "F to 1 Ti"}, "along_the_path": {"before": {"eV_against_the_top_on_the_structures_mesh": -1.38, "parting_Ti1–F3_Å": 1.93, "bonded": "Ti to 1 N and 4 Ti; F to 1 Ti (×2)"}, "top": {"eV_against_the_top_on_the_structures_mesh": 0.0, "parting_Ti1–F3_Å": 2.83, "bonded": "Ti to 2 N and 2 Ti; F to 1 Ti"}, "after": {"eV_against_the_top_on_the_structures_mesh": -0.19, "parting_Ti1–F3_Å": 3.88, "bonded": "Ti to 2 N and 2 Ti; F to 1 Ti"}}, "at_the_top": {"bonds_to_the_slab_Å": {"Ti1–N(s)": [2.08, 2.61], "Ti1–Ti(s)": [2.62, 2.65], "F3–Ti(s)": [1.94]}, "own_bonds_Å": {"Ti1–F2": 1.83, "Ti1–N4": 2.21, "N4–H5": 1.02, "N4–H6": 1.03, "N4–H7": 1.02}, "bader_charge_e": -0.03, "bader_charges_e": {"Ti1": 1.38, "F2": -0.72, "F3": -0.76, "N4": -1.12, "H5": 0.38, "H6": 0.44, "H7": 0.37}, "work_function_eV": {"clean": 3.17, "with_it": 3.31}, "d_band_centre_of_the_bonded_atoms_when_clean_eV": 0.79, "moment_of_the_cell_μB": 0.48, "largest_move_of_a_slab_atom_Å": 0.23, "wavenumbers_cm-1": "85i 56 70 85 128 134 183 195 216 256 366 394 506 581 629 1121 1579 1606 3251 3406 3454", "structure_Å": "Ti1 0.00 0.00 1.87; F2 -0.72 -1.13 3.12; F3 2.58 1.15 2.00; N4 0.32 1.66 3.30; H5 0.20 1.31 4.25; H6 1.30 1.92 3.15; H7 -0.29 2.47 3.19; Ti(s) -1.62 0.49 -0.13; Ti(s) 1.11 -1.32 -0.15; N(s) -1.03 -1.59 0.07; N(s) 0.55 0.82 0.04; Ti(s) 2.71 1.27 0.07"}}, "notes": ["In RPBE the top lies below the reactants or the products, so the barrier is only the rise to the higher of those."], "run_times": ["a search for a fragment's poses with the learned potential PET-MAD (103 atoms): 740 s on 16 vCPUs (Intel Xeon).", "a search for a step's saddles with the learned potential PET-MAD (103 atoms): 2,343 s on 16 vCPUs (Intel Xeon).", "rev-vdW-DF2 search for a saddle and its ends in our DFT code, with the learned potential PET-MAD choosing the steps (103 atoms): 951 s on 16 vCPUs (AMD EPYC).", "rev-vdW-DF2 relaxation of a slab in our DFT code (96 atoms): 72 s on 16 vCPUs (Intel Xeon).", "rev-vdW-DF2 single point on a slab in our DFT code, with a search for lower electronic states, 2 runs (96 atoms): 53 to 339 s each on 16 vCPUs (AMD EPYC, Intel Xeon).", "r²SCAN+rVV10 single point on a slab in our DFT code, with a search for lower electronic states (96 atoms): 141 s on 16 vCPUs (AMD EPYC).", "optB88-vdW single point on a slab in our DFT code, with a search for lower electronic states (96 atoms): 53 s on 16 vCPUs (AMD EPYC).", "RPBE single point on a slab in our DFT code, with a search for lower electronic states (96 atoms): 125 s on 16 vCPUs (Intel Xeon).", "searches for saddles and their ends with a learned potential, and not DFT (103 atoms): 23 s on one shared H100.", "rev-vdW-DF2 single point on a slab in our DFT code, with a search for lower electronic states (103 atoms): 692 s on 32 vCPUs (AMD EPYC).", "r²SCAN+rVV10 single point on a slab in our DFT code, with a search for lower electronic states (103 atoms): 433 s on 32 vCPUs (Intel Xeon).", "optB88-vdW single point on a slab in our DFT code, with a search for lower electronic states (103 atoms): 375 s on 32 vCPUs (AMD EPYC).", "RPBE single point on a slab in our DFT code, with a search for lower electronic states (103 atoms): 395 s on 32 vCPUs (AMD EPYC).", "rev-vdW-DF2 force constants of an adsorbate by finite differences in our DFT code, 2 runs (103 atoms): 553 to 708 s each on 16 vCPUs (AMD EPYC)."]}